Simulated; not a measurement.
{"formula": "ZrNbAl6", "space_group": "P4/mmm", "property": "optical response and colour of a metal", "method": {"name": "r²SCAN", "program": "dft", "known_error": "In our tests on 21 metals, its reflectance near 633 nm missed the measured one by 4 percentage points in the median, but by 19 to 28 in copper, TiN and AuAl₂, and in an earlier test by 38 in VN."}, "notes": ["The spectrum is that of independent particles, without local fields or spin–orbit coupling. The free electrons' damping isn't calculated, but taken as 0.1 eV. The transitions between bands are smeared by 0.1 eV, and their lifetimes, which would smooth peaks and dips, are left out.", "A reflectance is a flat surface's at normal incidence, and the colour is that of its mirror reflection in daylight. They and ε are means over polarisations. The film is free-standing and has that mean ε, and the sunlight is AM1.5G. The sphere is far smaller than the wavelength, and a value for a range is a mean over photon energy.", "The lowest plasmon is taken as the first energy at which ε₁ rises through zero with an ε₂ under 2, or under 5 if that zero is sharp. The strongest peak of energy loss can lie far higher. Over 8 eV ε₁ often grazes zero, so the plasmon can be many eV wide, and another zero could have counted. Its energy hasn't been tested against measurement."], "structure": {"cell": {"a": 3.883, "c": 8.804}, "sites": [["Zr", "1a", 0, 0, 0], ["Nb", "1d", 0.5, 0.5, 0.5], ["Al", "1b", 0, 0, 0.5], ["Al", "1c", 0.5, 0.5, 0], ["Al", "4i", 0, 0.5, 0.2562]], "relaxed_in": "r²SCAN", "starting_structure": "a calculated one from the Materials Project"}, "values": {"unscreened_plasma_energy_of_free_electrons_eV": 2.97, "least_unscreened_plasma_energy_over_polarisations_eV": 2.57, "polarisation_of_plasmon_and_onset": "across c", "lowest_plasmon_eV": 16.89, "interband_onset_eV": null, "reflectance_percent": {"450 nm": 53, "550 nm": 51, "633 nm": 49, "650 nm": 50}, "permittivity_at_633_nm": {"ε1": 12, "ε2": 22}, "interband_ε2": {"0.5 eV": 32, "0.75 eV": 24, "1 eV": 18, "1.25 eV": 15, "1.5 eV": 21, "2 eV": 21, "3 eV": 25, "5 eV": 15}, "colour_CIELAB": {"L*": 76, "a*": -2, "b*": -3, "C*": 4}, "sunlight_absorbed_by_an_opaque_piece_percent": 49, "daylight_through_a_10_nm_film_percent": 19, "width_of_hyperbolic_range_eV": 0.0, "absorption_of_a_small_sphere_in_water_um2_per_um3": {"400 to 700 nm": 7.8, "700 to 1350 nm": 3.7}, "mean_interband_ε2_from_800_to_2500_nm": 21}, "ground_state": {"method": "r²SCAN", "program": "dft", "energy_above_hull_meV_per_atom": 22, "magnetic_order": "none"}, "notes_on_the_results": {"notes": ["The free electrons' plasma energy is 2.97 eV (3.1 across c and 2.6 along c). The plasmon is given for light polarised across c, where the crystal conducts best. That polarisation's ε₁ first rises through zero at 0.59 eV, but with an ε₂ of 28 that is too damped to count as a plasmon. The lowest zero that is sharp, or has little loss, is the plasmon at 16.89 eV.", "Up to 8 eV, the mean ε₂ of the transitions between bands has local peaks of 25 at 1.8 eV and 26 at 2.5 eV. For light polarised across c, the ε₂ of the transitions between bands is already over 1 at 0.3 eV, the lowest energy that is looked at, so no onset is given. A clear window, in which it stays under 1 just above the plasmon, is looked for only where the plasmon lies under 5 eV.", "At 633 nm, by axis, ε is 13 + 16i across c and 12 + 33i along c. Depending on the polarisation, it reflects 45% across c and 58% along c, a contrast of 13 points.", "The absorption of a small sphere of it in water has no strong, clear peak between 0.5 and 5 eV, but rises to 35 μm² per μm³ by 5 eV. The sphere's plasmon needs ε₁ near −3.5 and a small ε₂.", "From 3.12 eV to 3.54 eV, ε₁ is negative for one polarisation and positive for another, and that is the widest of several such stretches. But to count as hyperbolic it has to be larger in size than ε₂ in both, and no such range is 0.05 eV wide. Within that stretch it comes nearest at 3.45 eV, where ε is 2.5 + 25i across c and −1.9 + 19i along c."]}, "run_times": {"this_property": ["r²SCAN single point with independent-particle optics (8 atoms, 432 k-points, 72 bands, k·p interpolation between the k-points): 41 s on 4 vCPUs (AMD EPYC)."]}}